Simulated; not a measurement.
{"formula": "SrAu3Al3", "space_group": "Pmmn", "property": "Mössbauer parameters", "of": {"nucleus": "197Au"}, "method": {"name": "r²SCAN", "program": "dft", "known_error": "Those of linear gold(I) were 11 to 38% too small, and those of square-planar gold(III) up to 1.9 mm/s off, most of all where the measured one is near zero."}, "notes": ["Spin–orbit coupling is left out, which can move the gradients at and beside Au. In our tests it moved some heavy elements' by next to nothing, and Bi's in Bi₂Se₃ by over half.", "The line was fitted to shifts from −1.47 to +2.45 mm/s, so one outside that range may be further off."], "values": {"sites": {"Au1": {"isomer_shift_mm_per_s": null, "quadrupole_splitting_mm_per_s": 1.74, "Vzz_1e21_V_per_m2": 14.9, "asymmetry": 0.8, "Vzz_axis": "along c (towards a neighbouring Al)"}, "Au2": {"isomer_shift_mm_per_s": null, "quadrupole_splitting_mm_per_s": 2.56, "Vzz_1e21_V_per_m2": 24.0, "asymmetry": 0.2, "Vzz_axis": "at 81° to its shortest bond (to Al)"}}}, "structure": {"origin_choice": 2, "cell": {"a": 4.328, "b": 7.332, "c": 8.689}, "sites": [["Sr", "2a", 0.25, 0.25, 0.2358], ["Au", "2b", 0.25, 0.75, 0.4575], ["Au", "4e", 0.25, 0.036, 0.9002], ["Al", "2b", 0.25, 0.75, 0.1453], ["Al", "4e", 0.25, 0.0607, 0.6062]], "relaxed_in": "r²SCAN", "starting_structure": "a calculated one, made by putting other elements into a structure from the Materials Project or the Crystallography Open Database and relaxing it with the learned potential PET-OMat"}, "ground_state": {"method": "r²SCAN", "program": "dft", "energy_above_hull_meV_per_atom": 15, "magnetic_order": "none"}, "notes_on_the_results": {"notes": ["The parameters are for atoms at rest. Velocities are for the γ ray of 77.3 keV. The splitting has the sign of eQVzz, for the ground level's tabulated quadrupole moment Q of +547 mb (Stone, IAEA, INDC(NDS)-0833, 2021). A site's number counts its element's sites in the structure's order.", "At Au1 the isomer shift comes out as +5.19 mm/s.", "At Au2 the isomer shift comes out as +4.70 mm/s.", "By Löwdin's projections in the DFT code, Au1's d orbitals hold 9.52 electrons, and dxy + dx²−y² − (dxz + dyz)/2 − dz² is −0.04, with z along the axis of Vzz; Au2's d orbitals hold 9.63 electrons, and dxy + dx²−y² − (dxz + dyz)/2 − dz² is −0.04, with z along the axis of Vzz. These counts move charge from anions to cations, so they compare only between sites with like neighbours, and to about 0.03 electron. A positive imbalance makes Vzz more positive, but uneven p orbitals, which aren't counted, often outweigh it.", "The isomer shift is against a source in Pt, from the density at the nucleus by a straight line that is fitted to the measured shifts of 12 sites. It misses those by nearly a fifth of their range, so the shift isn't given as a value."]}, "run_times": {"this_property": ["r²SCAN single point with electric field gradients (14 atoms, 720 k-points): 2.2 min on 4 vCPUs (Intel Xeon).", "r²SCAN single point with electric field gradients on a coarser k-mesh as a check (14 atoms, 320 k-points): 63 s on 4 vCPUs (Intel Xeon).", "r²SCAN single point (14 atoms, 320 k-points): 13 s on 16 vCPUs (AMD EPYC).", "Together these used 17 vCPU-minutes."]}}